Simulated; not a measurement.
{"formula": "InTi5Se2S6", "space_group": "C2/m", "property": "Bader charges", "method": {"name": "r²SCAN, with Bader's analysis of the density", "program": "our DFT code", "known_error": "In our tests on over 100 crystals, our DFT code's and VASP's mean charges of an element differed by 0.01 e in the median, and by about 0.3 e at most, in perchlorates, where our DFT code's match a calculation with all the electrons."}, "notes": ["Sites are numbered by element in the order of the structure's list, and are given only where an element's atoms differ by 0.05 e or more.", "A Bader charge is not an oxidation state: in a salt it's usually smaller, and in an alloy it also counts how the atoms share the space.", "Our own script averages the atoms' charges, and gives any maximum of the density on a bond between two like atoms of a non-metal or metalloid to those atoms.", "Electrons between the atoms, as in an electride, count as an atom's unless the density has a maximum there.", "The remaining notes are on the crystal's structure and ground state.", "Without a U, r²SCAN can turn an insulating sulfide or selenide with moments into a metal, as r²SCAN did GaV₄S₈ in our tests, though most such metals had no gap in HSE06 either.", "r²SCAN can give a metal moments that are too large, or that the real one lacks, and can choose the wrong order."], "caution": "The crystal's structure or ground state is in some doubt; see the notes after the results.", "structure": {"cell": {"a": 17.992, "b": 3.475, "c": 8.992, "beta": 105.57}, "sites": [["In", "2a", 0, 0, 0], ["Ti", "2d", 0, 0.5, 0.5], ["Ti", "4i", 0.1662, 0, 0.4928], ["Ti", "4i", 0.2074, 0, 0.8494], ["Se", "4i", 0.4153, 0, 0.6882], ["S", "4i", 0.078, 0, 0.6572], ["S", "4i", 0.2581, 0, 0.3319], ["S", "4i", 0.3372, 0, 0.0092]], "relaxed_in": "r²SCAN", "starting_structure": "a calculated one, made by putting other elements into a structure from the Materials Project or the Crystallography Open Database and relaxing it with the learned potential PET-OMat"}, "values": {"mean_charges_e": {"In": 0.74, "Ti": 1.67, "Se": -0.98, "S": -1.19}, "charges_of_unlike_sites_e": {"Ti1": 1.72, "Ti2": 1.65, "Ti3": 1.67, "S1": -1.16, "S2": -1.28, "S3": -1.12}, "mean_basin_volumes_Å3": {"In": 26.6, "Ti": 9.5, "Se": 27.4, "S": 23.7}}, "ground_state": {"method": "r²SCAN", "program": "our DFT code", "energy_above_hull_meV_per_atom": 38, "magnetic_order": "antiferromagnetic", "kind_of_order_is_decided_in_this_method": false}, "notes_on_the_results": {"notes": ["The remaining notes are on the crystal's structure and ground state.", "The magnetic order is undecided, since the lowest states are too close to rank with confidence."]}, "run_times": {"this_property": ["Our DFT code, r²SCAN single point with Bader charges (28 atoms, 225 k-points, spin-polarised): 4.3 min on 16 vCPUs (AMD EPYC)."]}}